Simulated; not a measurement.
{"formula": "K2FeF4", "space_group": "I4/mmm", "property": "phonon spectrum", "method": {"name": "harmonic phonons by finite displacements in r²SCAN+U", "program": "The DFT code for the forces and phonopy 4.13 for the interpolation, with our own scripts for the force constants and sums", "known_error": "In our tests of r²SCAN on magnetic insulators, mostly with a U, the highest optical frequency at Γ, without any longitudinal shift, was typically 1% from the measured one and at worst 35% (17 crystals), and the entropy, which lacks the spins' part, up to 22% too low (4)."}, "notes": ["The force constants are from frozen waves at 5 distinct wavevectors, on a superlattice that is at least 8 Å across.", "Its magnetic state has less symmetry than its space group, as has any distortion that comes with it, which can split modes, and where it makes two kinds of one named point, the softer is listed.", "The LO–TO splitting is from Born charges and ε∞ found by perturbation theory with PBEsol+U, on the crystal as relaxed in PBEsol+U, with a U of 3.5 eV on Fe, so the longitudinal modes and the highest frequency are less sure than the rest.", "The optical frequencies at Γ are without the shift of the longitudinal modes.", "On a superlattice under 10 Å across the displacements may be off by 5% or more, since it has few of the long waves on which they rest.", "The sums over the modes are given whether or not the crystal survives to each temperature, and leave out anharmonicity, thermal expansion and the spins' part.", "An instability between the calculated wavevectors could be missed, as could a weak one to a uniform strain.", "The Debye temperature is that of a Debye spectrum with the same mean frequency, and can lie far from the usual one, which rests on the sound waves.", "The dispersion's lines are in the reciprocal axes of the conventional cell, and run from Γ up to the wave that doubles the primitive cell. A point with * is interpolated, which is least sure for the lowest branches, and can make a real mode imaginary. At ζ = 0 the longitudinal modes have their shift for that direction. On a superlattice under 10 Å across, a low mode with * can be off by half or more, as one was in our test of HfVGe. The moments make some equivalent directions unlike. Each line is only one of those, and its indices don't say which.", "Wavevectors q are in the reciprocal axes of the conventional cell.", "The remaining notes are on the crystal's structure and ground state.", "In our tests on five chlorides and bromides, the gap in r²SCAN with a U was up to 1.5 eV too narrow. We have tested no fluoride, whose gap may be several eV too narrow.", "r²SCAN+U can choose the wrong magnetic order, or give one to a crystal that really has none."], "values": {"has_imaginary_modes": false, "highest_frequency_cm-1": 501, "optical_frequencies_at_gamma_cm-1": [96, 96, 96, 96, 123, 123, 160, 160, 168, 168, 185, 213, 213, 248, 388, 393, 425, 425], "highest_longitudinal_frequency_at_gamma_cm-1": 482, "frequencies_at_zone_boundary_cm-1": {"q = (1/2, 1/2, 0)": [27, 47, 94, 98, 103, 112, 118, 139, 140, 154, 165, 175, 195, 201, 220, 283, 286, 324, 357, 398, 501], "q = (0, 0, 1)": [41, 42, 83, 83, 101, 101, 112, 112, 114, 151, 163, 166, 166, 168, 213, 213, 276, 422, 425, 425, 456], "q = (1/2, 0, 1/2)": [71, 80, 81, 86, 92, 119, 124, 125, 152, 156, 164, 164, 184, 193, 219, 222, 308, 332, 407, 424, 469]}, "dispersion_cm-1": {"(ζ, 0, 0)": {"ζ = 0": [0, 0, 0, 96, 96, 96, 123, 123, 146, 160, 160, 168, 168, 185, 213, 248, 263, 388, 393, 425, 482], "ζ = 1/4*": [44, 46, 94, 95, 95, 96, 110, 122, 154, 161, 163, 166, 189, 199, 199, 237, 272, 369, 396, 425, 478], "ζ = 1/2*": [66, 79, 83, 91, 92, 116, 119, 131, 147, 158, 164, 168, 184, 198, 209, 226, 302, 339, 405, 424, 469], "ζ = 3/4*": [58, 74, 86, 96, 97, 104, 115, 131, 134, 142, 163, 165, 179, 181, 200, 258, 260, 350, 425, 429, 476], "ζ = 1": [41, 42, 83, 83, 101, 101, 112, 112, 114, 151, 163, 166, 166, 168, 213, 213, 276, 422, 425, 425, 456]}, "(ζ, ζ, 0)": {"ζ = 0": [0, 0, 0, 96, 96, 96, 123, 123, 146, 160, 160, 168, 168, 185, 213, 248, 263, 388, 393, 425, 482], "ζ = 1/8*": [30, 48, 64, 96, 99, 100, 117, 117, 147, 161, 163, 171, 175, 187, 214, 242, 263, 378, 394, 417, 487], "ζ = 1/4*": [52, 79, 84, 101, 101, 106, 113, 124, 147, 151, 169, 176, 188, 196, 226, 235, 266, 357, 396, 396, 494], "ζ = 3/8*": [45, 60, 87, 105, 106, 112, 121, 131, 136, 151, 169, 176, 197, 205, 213, 267, 275, 336, 371, 398, 499], "ζ = 1/2": [27, 47, 94, 98, 103, 112, 118, 139, 140, 154, 165, 175, 195, 201, 220, 283, 286, 324, 357, 398, 501]}, "(0, 0, ζ)": {"ζ = 0": [0, 0, 0, 96, 96, 96, 96, 123, 123, 160, 160, 168, 185, 197, 213, 213, 265, 388, 425, 425, 480], "ζ = 1/4*": [14, 14, 36, 94, 94, 97, 97, 121, 121, 161, 161, 168, 179, 195, 213, 213, 267, 392, 425, 425, 477], "ζ = 1/2*": [27, 27, 70, 90, 90, 98, 98, 117, 117, 163, 163, 166, 168, 187, 213, 213, 271, 403, 425, 425, 471], "ζ = 3/4*": [37, 37, 86, 86, 99, 100, 100, 114, 114, 155, 165, 165, 168, 173, 213, 213, 274, 415, 425, 425, 462], "ζ = 1": [41, 42, 83, 83, 101, 101, 112, 112, 114, 151, 163, 166, 166, 168, 213, 213, 276, 422, 425, 425, 456]}}, "density_of_states": {"bin_width_cm-1": 40, "percent_of_modes": [1, 9, 23, 16, 16, 9, 5, 2, 4, 3, 7, 1, 3]}, "mean_frequency_cm-1": 197, "mean_frequency_by_element_cm-1": {"K": 123, "Fe": 231, "F": 226}, "debye_temperature_of_the_mean_frequency_K": 379, "widest_gap_cm-1": 15, "branch_groups": [{"branches": 17, "range_cm-1": [0, 308], "kinetic_energy_percent": {"F": 50, "K": 35, "Fe": 14}}, {"branches": 4, "range_cm-1": [323, 501], "kinetic_energy_percent": {"F": 85, "Fe": 14}}], "zero_point_energy_meV_per_atom": 36.7, "vibrational_free_energy_meV_per_atom": {"50 K": 36, "100 K": 33, "200 K": 15, "298 K": -13, "600 K": -141, "1000 K": -370}, "vibrational_entropy_J_per_K_mol_atoms": {"50 K": 3.3, "100 K": 10.7, "200 K": 23.1, "298 K": 31.8, "600 K": 48.3, "1000 K": 60.9}, "isochoric_heat_capacity_J_per_K_mol_atoms": {"50 K": 6.9, "100 K": 14.5, "200 K": 20.6, "298 K": 22.7, "600 K": 24.3, "1000 K": 24.7}, "isochoric_specific_heat_at_298_K_J_per_g_K": 0.757, "mean_on_site_force_constant_N_per_m": {"K": 40, "Fe": 215, "F": 76}, "rms_displacement_along_one_axis_at_298_K_Å": {"K": 0.139, "Fe": 0.091, "F": 0.156}, "rms_displacement_along_one_axis_at_0_K_Å": {"K": 0.064, "Fe": 0.043, "F": 0.076}, "rms_displacement_by_axis_at_298_K_Å": {"K": {"c": 0.11, "perpendicular to c": 0.152}, "Fe": {"c": 0.101, "perpendicular to c": 0.085}, "F": {"c": 0.145, "perpendicular to c": 0.161}}}, "structure": {"cell": {"a": 4.175, "c": 12.849}, "sites": [["K", "4e", 0, 0, 0.3584], ["Fe", "2a", 0, 0, 0], ["F", "4c", 0, 0.5, 0], ["F", "4e", 0, 0, 0.1565]], "relaxed_in": "r²SCAN+U (U = 2.5 eV on Fe)", "starting_structure": "a calculated one from the Materials Cloud three-dimensional crystals database, as copied in the data set Massive Atomic Diversity"}, "ground_state": {"method": "r²SCAN+U", "program": "dft", "energy_above_hull_meV_per_atom": 0, "magnetic_order": "antiferromagnetic"}, "notes_on_the_results": {"notes": ["The zone's boundary is listed only where a wave doubles the cell. The softest mode there has 81% of its kinetic energy on F and 19% on K. F moves furthest.", "The forces are those of its calculated antiferromagnetic order at 0 K."]}, "run_times": {"this_property": ["r²SCAN+U single point (14 atoms, 128 k-points, spin-polarised): 23 s on 4 vCPUs (AMD EPYC).", "r²SCAN+U single point, 36 runs (spin-polarised): from 19 s (14 atoms, 128 k-points) to 55 s (28 atoms, 64 k-points) on 16 vCPUs (AMD EPYC), summing to 23 min.", "PBEsol+U single point, 5 runs (14 atoms, spin-polarised): from 6 s (36 k-points, light settings) to 20 s (200 k-points) on 4 vCPUs (AMD EPYC), summing to 56 s.", "PBEsol+U search for the lowest filling of the orbitals, 2 runs (14 atoms, 3×3×3 k-mesh, spin-polarised, light settings): 4 to 18 s each on 4 vCPUs (AMD EPYC).", "PBEsol+U relaxation (14 atoms, 48 k-points, spin-polarised, 5 steps): 16 s on 4 vCPUs (AMD EPYC).", "PBEsol+U single point with band energies (14 atoms, 200 k-points, bands at 59 k-points, spin-polarised): 15 s on 16 vCPUs (Intel Xeon).", "PBEsol+U single point with band energies (14 atoms, 200 k-points, bands at 11 k-points, spin-polarised): 21 s on 4 vCPUs (AMD EPYC).", "PBEsol+U DFPT permittivity and Born charges with their ground state (14 atoms, 96 k-points, further k-points of its own for the field's response, spin-polarised): 44 s on 16 vCPUs (AMD EPYC).", "phonopy, phonon spectrum and thermal properties from given force constants (7 atoms): 2 s on 4 vCPUs (AMD EPYC).", "phonopy, phonon density of states from given force constants (7 atoms): 2 s on 4 vCPUs (AMD EPYC).", "phonopy, phonon dispersion from given force constants (7 atoms): 1 s on 4 vCPUs (AMD EPYC).", "Together these used 6.4 vCPU-hours."]}}